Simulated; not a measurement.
{"formula": "FeNi12Sb3", "space_group": "P4/mmm", "property": "plasma frequency and Fermi velocity", "method": {"name": "r²SCAN", "program": "The DFT code and BoltzTraP2 26.3.1", "known_error": "In our tests on 28 metals, its plasma frequencies missed the measured ones by 13% in the median and were mostly too high, most of all in the magnets Fe and FeSn, at 1.7 and 2.6 times the measured."}, "notes": ["BoltzTraP2 interpolated the bands from 275 irreducible k-points. The sums over the Fermi surface are at 300 K, without spin–orbit coupling. The plasma frequency is Drude's, unscreened. All electrons are taken to have one mean free path λ, which isn't calculated. Correlations that make electrons heavier are left out.", "These are the figures of the magnetic order that is given, and can change much with that order.", "The remaining notes are on the crystal's structure and ground state.", "r²SCAN puts the magnetic metals Cr, Fe and Co too low in energy beside many of their compounds, so one that has been made can seem unstable, most of all where that element is among its competing phases.", "r²SCAN can give a metal moments that are too large, or that the real one lacks, and can choose the wrong order."], "caution": "The crystal's structure or ground state is in some doubt; see the notes after the results.", "values": {"plasma_frequency_eV": 2.99, "rms_fermi_velocity_1e5_m_per_s": 2.11, "resistivity_times_mean_free_path_1e-16_ohm_m2": 13.9, "lowest_plasma_frequency_eV": 2.64, "highest_plasma_frequency_eV": 3.15, "resistivity_times_mean_free_path_along_best_axis_1e-16_ohm_m2": 12.4, "resistivity_times_mean_free_path_along_worst_axis_1e-16_ohm_m2": 18.2, "spin_polarisation_of_current_percent": 47}, "structure": {"cell": {"a": 3.663, "c": 14.503}, "sites": [["Fe", "1a", 0, 0, 0], ["Ni", "1c", 0.5, 0.5, 0], ["Ni", "1d", 0.5, 0.5, 0.5], ["Ni", "2h", 0.5, 0.5, 0.2456], ["Ni", "4i", 0, 0.5, 0.1142], ["Ni", "4i", 0, 0.5, 0.3722], ["Sb", "1b", 0, 0, 0.5], ["Sb", "2g", 0, 0, 0.2426]], "relaxed_in": "r²SCAN", "starting_structure": "a calculated one from the Alexandria database"}, "ground_state": {"method": "r²SCAN", "program": "dft", "energy_above_hull_meV_per_atom": 41, "magnetic_order": "ferromagnetic", "kind_of_order_is_decided_in_this_method": false}, "notes_on_the_results": {"notes": ["The plasma frequency is 3.15 eV in the ab plane and 2.64 along c, with a root mean square of 2.99.", "The resistivity times λ is 12.4 × 10⁻¹⁶ Ω m² in the ab plane and 18.2 along c, with a harmonic mean of 13.9.", "The mean plasma frequency is 2.56 eV for the majority spin and 1.54 eV for the minority spin, which add in squares. In these sums the two spins have 0.42 and 0.52 states per eV and atom, with root-mean-square velocities of 2.70 and 1.46 × 10⁵ m/s. With one relaxation time, the current's spin polarisation is 47%, in favour of the majority spin.", "The remaining notes are on the crystal's structure and ground state.", "The magnetic order is undecided, since the lowest states are too close to rank with confidence."]}, "run_times": {"this_property": ["r²SCAN single point with band energies, 7 runs (16 atoms, 1,296 k-points, spin-polarised): from 36 s (bands at 112 k-points) to 91 s (bands at 160 k-points) on 16 vCPUs, summing to 7.7 min.", "BoltzTraP2, band interpolation and Boltzmann transport, 3 runs (16 atoms, 25 bands): from 5 s (56 irreducible k-points) to 7 s (275 irreducible k-points) on 4 vCPUs (AMD EPYC), summing to 18 s.", "Together these used 2.1 vCPU-hours."]}}